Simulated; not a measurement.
{"formula": "CsBiSe2", "space_group": "R3m", "property": "refractive index and optical absorption", "method": {"name": "r²SCAN+rVV10 by independent particles, moved to HSE06's gap, without excitons, local fields, phonons or spin–orbit coupling", "program": "dft", "known_error": "In our tests on 54 crystals with direct gaps over 1.2 eV, it missed the refractive index measured below the gap by 3% on average, while Abbe numbers were about a quarter too high, and absorption near the edge was often only half the measured."}, "notes": ["If p, d or f levels of Bi form a band edge, spin–orbit coupling mixes them, which can brighten a weak or forbidden transition, though not one that parity forbids, and can shrink the spread between polarisations.", "The onsets share the error of HSE06's gap. In our tests on 56 compounds of Tl, Pb or Bi, HSE06 without spin–orbit coupling missed the measured gap by 0.5 eV on average, and was usually too wide.", "Coordinates of k are in the reciprocal axes of the conventional cell.", "The remaining notes are on the crystal's structure and ground state.", "Without spin–orbit coupling, the gap in r²SCAN+rVV10 of a compound of Pb, Bi or Po can be far wider than the real one, as it is in PbTe and Bi₂Te₃.", "With spin–orbit coupling a gap in r²SCAN+rVV10 is usually too narrow, so it needn't be nearer the real one than the gap without."], "caution": "Some of these results are doubtful; see the notes after them.", "structure": {"cell": {"a": 4.291, "c": 25.237}, "sites": [["Cs", "3a", 0, 0, 0], ["Bi", "3a", 0, 0, 0.168], ["Se", "3a", 0, 0, 0.566], ["Se", "3a", 0, 0, 0.7698]], "relaxed_in": "r²SCAN+rVV10", "starting_structure": "a calculated one from the Alexandria database"}, "values": {"refractive_index_at_long_wavelengths": 2.93, "electronic_permittivity": 8.6, "refractive_index_at_589_nm": 3.48, "refractive_index_at_589_nm_by_polarisation": {"across c": 3.63, "along c": 3.16}, "birefringence_at_long_wavelengths": 0.232, "birefringence_at_589_nm": 0.468, "abbe_number": null, "onset_of_direct_absorption_at_1_per_μm_eV": 2.26, "onset_above_band_gap_eV": 0.62, "onset_of_direct_absorption_at_10_per_μm_eV": 2.51, "direct_absorption_at_589_nm_per_μm": 0.42, "efficiency_of_an_ideal_solar_cell_0.5_μm_thick_by_direct_absorption_percent": 13.7}, "ground_state": {"method": "r²SCAN+rVV10", "program": "dft", "energy_above_hull_meV_per_atom": 8, "magnetic_order": "none"}, "notes_on_the_results": {"notes": ["Every transition is moved up by 0.32 eV, which makes the least direct gap 1.98 eV, as in HSE06. The band gap in HSE06 is 1.64 eV, and without phonons nothing is absorbed between the two.", "The transition across r²SCAN+rVV10's least direct gap, at the zone-boundary point k = (0, 0, 1.5), is weak: its Kane energy 2|p|²/m is 0.52 eV, as a mean over polarisations (0.00 across c and 1.6 along c). The first transition at that point whose mean Kane energy is 1 eV or more lies 0.29 eV higher.", "Some polarisation reaches 1 per μm at 2.06 eV, and at 2.27 eV all of them do, a spread of 0.20 eV. By axis, it is first reached at 2.27 eV across c and 2.06 eV along c.", "Up to 9 eV, the mean ε₂, smoothed by 0.1 eV, has peaks of 21 at 3.7 eV, 17 at 4.7 eV, 3.4 at 5.9 eV and 2.8 at 7.4 eV.", "Light of 589 nm lies above the direct gap, so the index there is the real part of a complex one, which we haven't tested and which can change fast with the wavelength. The mean index rises by 0.6182 from 656 to 486 nm, for an Abbe number of 4.0, which doesn't count, since the crystal absorbs at or near those wavelengths.", "Sunlight (AM1.5G) offers 24.5 mA/cm² above the band gap of 1.64 eV, of which a film 500 nm thick on a mirror, with no reflection at its front, absorbs 11.3 by direct transitions. With only the radiative loss of a perfect absorber with that gap, a film's efficiency would be 13.7%. With so indirect a gap a real film also absorbs with a phonon's help, as silicon does, and could be far more efficient.", "Spin–orbit coupling, which is left out, narrows the least direct gap by 0.55 eV, and may move the onsets by as much. The absorption at 589 nm could then be much stronger. A solar cell's efficiency could be far from this one.", "The remaining notes are on the crystal's structure and ground state.", "The crystal lies 8 meV per atom above another structure of this formula, one built by analogy with a form of KBiSe₂, in space group R-3m."]}, "run_times": {"this_property": ["HSE06 single point with band energies (4 atoms, 196 k-points, bands at 2 k-points): 28 s on 16 vCPUs (Intel Xeon).", "r²SCAN+rVV10 single point with independent-particle optics (4 atoms, 196 k-points, 52 bands, k·p interpolation between the k-points): 42 s on 4 vCPUs (Intel Xeon).", "r²SCAN+rVV10 single point with independent-particle optics (4 atoms, 196 k-points, 1 k-point for the optics, 9 empty bands): 28 s on 4 vCPUs (Intel Xeon).", "Together these used 12 vCPU-minutes."]}}